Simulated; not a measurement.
{"formula": "FeAlO(PO4)", "space_group": "P2_1/c", "property": "relaxed structure and formation energy", "method": {"name": "r²SCAN+U (U = 2.5 eV on Fe)", "program": "dft", "known_error": "On oxides and halides with a U in our tests, it missed measured formation enthalpies by 0.03 eV per atom and volumes by 1% on average. Its competing phases and elements may have used any of our builds. Put on one zero, their energies agreed within 0.13 meV per atom in nine of ten, but about one magnetic run in fifty ended in another state."}, "notes": ["A learned potential took the relaxation's first steps, and DFT finished it. No distortion of lower symmetry was looked for, except any that an order of spins or orbitals brings, so the crystal may be unstable against one.", "The hull is built from a list of measured and predicted phases of these elements, in the same method. Most of those were relaxed by a learned potential and then loosely by DFT, which in a few left the potential's cell as it was.", "The energies of the metals with a U, and of O₂, F₂ and Cl₂, each have a shift that is fitted to measured formation enthalpies.", "A label such as O1 counts that element's sites, in the structure's order.", "Our list of phases has no other structure of this formula, so none was compared.", "In our tests on oxides, the gap in r²SCAN with a U missed measured ones by 0.5 eV on average, and was about as often too wide as too narrow.", "r²SCAN+U can choose the wrong magnetic order, or give one to a crystal that really has none."], "caution": "Some of these results are doubtful; see the notes after them.", "values": {"formation_energy_eV_per_atom": -2.619, "energy_above_hull_meV_per_atom": 0, "band_gap_eV": 3.29, "gap_is_direct": false, "least_direct_gap_eV": 3.3, "density_g_per_cm3": 3.14, "volume_Å3_per_atom": 12.81, "magnetic_order": "antiferromagnetic", "kind_of_order_is_decided_in_this_method": false, "net_moment_μB_per_formula_unit": 0.0, "dimensions_of_bonding": 3, "is_polar": false, "nearest_neighbours_Å": {"P–O": 1.53, "Al–O": 1.74, "Fe–O": 2.02}, "neighbours": {"Fe": "5 O at 2.02 to 2.19 Å", "Al": "4 O (1 at 1.74, 2 at 1.75 and 1 at 1.76 Å) [AlO₄ tetrahedron]", "P": "4 O (2 at 1.53 and 2 at 1.54 Å)", "O1 and O2": "1 P at 1.53 to 1.54 Å and 2 Fe at 2.02 to 2.19 Å", "O3": "2 Al at 1.74 and 1.75 Å (132° apart) and 1 Fe at 2.04 Å", "O4 and O5": "1 P at 1.53 to 1.54 Å and 1 Al at 1.75 to 1.76 Å (P–O–Al 137 to 142°)"}, "shortest_distances_of_other_pairs_Å": {"Fe–Al": 3.14, "Al–Al": 3.18, "Fe–Fe": 3.26}, "lowest_mixture_of_other_formulas": [{"formula": "Fe3(PO4)2", "space_group": "P2_1/c", "share_of_atoms": 0.542, "formation_energy_eV_per_atom": -2.156, "structure_is_from": "the Materials Project"}, {"formula": "AlPO4", "space_group": "P3_221", "share_of_atoms": 0.25, "formation_energy_eV_per_atom": -2.959, "structure_is_from": "the Materials Project"}, {"formula": "Al2O3", "space_group": "R-3c", "share_of_atoms": 0.208, "formation_energy_eV_per_atom": -3.397, "structure_is_from": "the Materials Project"}], "energy_above_that_mixture_meV_per_atom": -4}, "measured": ["Measured on FeAlPO5 (monoclinic): density 3.14 g/cm³ (calculated from X-ray cell)."], "structure": {"cell": {"a": 7.137, "b": 10.545, "c": 5.499, "beta": 98.01}, "sites": [["Fe", "4e", 0.0179, 0.1445, 0.1064], ["Al", "4e", 0.3578, 0.174, 0.5533], ["P", "4e", 0.2218, 0.5975, 0.9317], ["O", "4e", 0.0878, 0.6801, 0.0596], ["O", "4e", 0.1205, 0.5492, 0.683], ["O", "4e", 0.2689, 0.2221, 0.2554], ["O", "4e", 0.2837, 0.0173, 0.5961], ["O", "4e", 0.3954, 0.6757, 0.8899]], "relaxed_in": "r²SCAN+U (U = 2.5 eV on Fe)", "before_relaxation": {"source": "a calculated one from the Materials Project", "space_group": "P2_1/c", "cell": {"a": 7.228, "b": 10.647, "c": 5.56, "beta": 98.16}, "sites": [["Fe", "4e", 0.0171, 0.1445, 0.1095], ["Al", "4e", 0.3578, 0.174, 0.5555], ["P", "4e", 0.223, 0.5968, 0.9304], ["O", "4e", 0.0904, 0.6806, 0.0571], ["O", "4e", 0.1212, 0.5481, 0.6823], ["O", "4e", 0.2693, 0.2235, 0.259], ["O", "4e", 0.2832, 0.0174, 0.5963], ["O", "4e", 0.3963, 0.6739, 0.8883]]}}, "notes_on_the_results": {"notes": ["The lowest orders that were compared lie within 1 meV per magnetic atom of each other, so in this method the crystal would order only below about 10 K, if at all, unless other pairs of spins couple more strongly.", "Through its 5 O, Fe shares an edge with 1 Fe, and corners with 2 Fe (Fe–O–Fe 112°), 2 Al and 4 P. Through its 4 O, Al shares corners with 2 Fe, 2 Al (Al–O–Al 132°) and 2 P. Through its 4 O, P shares corners with 4 Fe and 2 Al.", "The formation energy is relative to Fe's fitted energy, fcc Al, black P (measured enthalpies usually start from red P or else from white P, which lies higher) and O₂'s fitted energy.", "The relaxed crystal is itself among the listed phases, one from the Materials Project, and the Materials Project or the COD lists a sample in its space group.", "The magnetic order is undecided, since the lowest states are too close to rank with confidence.", "The gap depends on the order: in r²SCAN+U and on the same k-points, another state, with a net moment of 4.0 μB per formula unit, has a gap that is 0.15 eV narrower.", "Occupations of the d shells' natural orbitals, out of 1 for each spin, with U = 2.5 eV on Fe: Fe, majority 1.00 × 3, 0.99 × 2 and minority 0.99, 0.11, 0.06, 0.04, 0.03.", "The electrons with a U may settle in several states, and this is the lowest that a search found in this cell.", "The band gap is indirect, from the zone-boundary point k = (0, 0.5, 0) to Γ. At their nearest, the two edges' k-points lie 0.30 Å⁻¹ apart. The least direct gap lies at Γ. Here k is in the reciprocal axes of the conventional cell."]}, "run_times": {"relaxation_and_ground_state": ["The learned potential PET-OMat, first guess at the structure, which DFT may not use (32 atoms): 11 s on 4 vCPUs (AMD EPYC).", "r²SCAN+U single point, 9 runs (32 atoms): from 21 s (36 k-points, light settings) to 5.2 min (108 k-points, spin-polarised) on 4 vCPUs, summing to 13 min.", "r²SCAN+U single point, 14 runs (spin-polarised, light settings): from 9 s (32 atoms, 36 k-points) to 24 s (64 atoms, 16 k-points) on 16 vCPUs (AMD EPYC), summing to 4.2 min.", "r²SCAN+U search for the lowest filling of the orbitals, 2 runs (32 atoms, 6 k-points, spin-polarised, light settings): 22 s to 1.7 min each on 4 vCPUs (AMD EPYC).", "r²SCAN+U relaxation (32 atoms, 24 k-points, spin-polarised, 6 steps): 2.3 min on 4 vCPUs (Intel Xeon Platinum 8375C).", "r²SCAN+U single point with band energies, 2 runs (32 atoms, 108 k-points, spin-polarised): 31 s (bands at 15 k-points) and 73 s (bands at 88 k-points) on 16 vCPUs.", "Together these used 2.7 vCPU-hours."]}}